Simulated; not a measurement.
{"formula": "CsP2AtO8", "space_group": "C2/m", "property": "refractive index and optical absorption", "method": {"name": "r²SCAN with spin–orbit coupling, by independent particles, with the shift that would give HSE06's gap without the coupling, and without excitons, local fields or phonons", "program": "dft", "known_error": "In our tests it missed 15 measured gaps of compounds of Tl, Pb or Bi by 0.4 eV on average, mostly too low, and eight refractive indices were 4% too high."}, "notes": ["Each transition is smeared by 0.1 eV, which limits how well an onset is placed.", "Local fields, which are strong in a molecule or a molecular ion, would lower the index most along its bonds, and can halve the birefringence.", "The remaining notes are on the crystal's structure and ground state.", "Nearly all the compounds of At from which the hull is built are copies of like elements' compounds, so a missing competing phase is likelier than usual.", "Spin–orbit coupling, left out unless a result names it, is strong in At. In our r²SCAN tests it raised four astatides' formation energies by 0.2 eV per At atom, lowered KAtF₄'s by as much, and narrowed the astatides' gaps by up to 0.9 eV.", "The gap in r²SCAN is typically 20 to 30% too narrow, by our tests.", "With spin–orbit coupling a gap in r²SCAN is usually too narrow, so it needn't be nearer the real one than the gap without."], "structure": {"cell": {"a": 8.474, "b": 5.417, "c": 9.023, "beta": 95.99}, "sites": [["Cs", "2a", 0, 0, 0], ["P", "4i", 0.3754, 0, 0.6923], ["At", "2c", 0, 0, 0.5], ["O", "4i", 0.2502, 0, 0.5518], ["O", "4i", 0.3134, 0, 0.8394], ["O", "8j", 0.0173, 0.2682, 0.3273]], "relaxed_in": "r²SCAN", "starting_structure": "a guess, made by putting other elements into another crystal's structure, with its cell estimated from like compounds, by learned potentials and a fit to DFT's volumes"}, "values": {"refractive_index_at_long_wavelengths": 1.88, "electronic_permittivity": 3.53, "refractive_index_at_589_nm": 1.99, "refractive_index_at_589_nm_by_polarisation": {"at 33° from a": 1.9, "along b": 2.01, "at 27° from c": 2.05}, "birefringence_at_long_wavelengths": 0.104, "birefringence_at_589_nm": 0.151, "abbe_number": 8.3, "onset_of_direct_absorption_at_1_per_μm_eV": 3.03, "onset_above_band_gap_eV": 0.07, "onset_of_direct_absorption_at_10_per_μm_eV": 3.2, "direct_absorption_at_589_nm_per_μm": 0, "efficiency_of_an_ideal_solar_cell_0.5_μm_thick_by_direct_absorption_percent": 4.1}, "ground_state": {"method": "r²SCAN", "program": "dft", "energy_above_hull_meV_per_atom": 0, "magnetic_order": "none"}, "notes_on_the_results": {"notes": ["Every transition is moved up by 0.82 eV, which without the coupling would make the least direct gap 4.55 eV, as in HSE06. The coupling narrows r²SCAN's least direct gap by 1.53 eV, to 2.21 eV, which the shift makes 3.03 eV. It narrows r²SCAN's band gap by 1.47 eV, and the same change turns the 4.43 eV in HSE06 into 2.96 eV.", "The polarisations' onsets lie close together: their spread, from where one reaches 1 per μm to where all do, is 0.02 eV.", "Up to 10 eV, the mean ε₂, smoothed by 0.1 eV, has peaks of 4.2 at 3.5 eV, 1.4 at 4.3 eV, 3.0 at 5.9 eV and 2.0 at 8.0 eV.", "Sunlight (AM1.5G) offers 2.1 mA/cm² above the band gap of 2.96 eV, of which a film 500 nm thick on a mirror, with no reflection at its front, absorbs 1.7 by direct transitions. With only the radiative loss of a perfect absorber with that gap, a film's efficiency would be 4.1%.", "Without the coupling, by the same functional and shift, absorption would reach 1 per μm at 4.55 eV, which is 0.12 eV above its band gap of 4.43 eV; the spread between polarisations would be 0.16 eV; the index at 589 nm would be 1.85; the Abbe number would be 23.4; a film's efficiency would be 0.0%.", "HSE06's own gap with the coupling is 2.84 eV, where this spectrum takes 2.96."]}, "run_times": {"this_property": ["r²SCAN single point (12 atoms, 50 k-points): 12 s on 4 vCPUs (Intel Xeon).", "HSE06 single point with band energies (12 atoms, 30 k-points, bands at 6 k-points): 19 s on 16 vCPUs (Intel Xeon).", "r²SCAN+SOC single point with band energies (12 atoms, 50 k-points, with a search for the band edges over many further k-points): 2.8 min on 16 vCPUs (Intel Xeon).", "r²SCAN+SOC single point with independent-particle optics (12 atoms, 75 k-points, 2,025-point k-mesh for the optics, 84 empty bands): 41 min on 16 vCPUs (Intel Xeon).", "r²SCAN single point with independent-particle optics (12 atoms, 75 k-points, 2,025-point k-mesh for the optics, 42 empty bands): 2.4 min on 16 vCPUs (Intel Xeon).", "r²SCAN single point with independent-particle optics (12 atoms, 75 k-points, 42 empty bands, k·p interpolation between the k-points): 3.7 min on 4 vCPUs (AMD EPYC).", "Together these used 13 vCPU-hours."]}}